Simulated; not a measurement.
{"formula": "ScAuSi", "space_group": "P-62m", "property": "optical response and colour of a metal", "method": {"name": "r²SCAN", "program": "dft", "known_error": "In our tests on 21 metals, its reflectance near 633 nm missed the measured one by 4 percentage points in the median, but by 19 to 28 in copper, TiN and AuAl₂, and in an earlier test by 38 in VN."}, "notes": ["The spectrum is that of independent particles, without local fields or spin–orbit coupling. The free electrons' damping isn't calculated, but taken as 0.1 eV. The transitions between bands are smeared by 0.1 eV, and their lifetimes, which would smooth peaks and dips, are left out.", "A reflectance is a flat surface's at normal incidence, and the colour is that of its mirror reflection in daylight. They and ε are means over polarisations. The film is free-standing and has that mean ε, and the sunlight is AM1.5G. The sphere is far smaller than the wavelength, and a value for a range is a mean over photon energy. The dip is the lowest clear local minimum from 390 to 750 nm, and its place is only rough.", "r²SCAN puts the filled d bands of Au too high, so any transitions from them begin too low, in a true metal by some tenths of an eV."], "caution": "Some of these results are doubtful; see the notes after them.", "structure": {"cell": {"a": 6.732, "c": 3.981}, "sites": [["Sc", "3f", 0.4147, 0, 0], ["Au", "3g", 0.7361, 0, 0.5], ["Si", "1a", 0, 0, 0], ["Si", "2d", "1/3", "2/3", 0.5]], "relaxed_in": "r²SCAN", "starting_structure": "a calculated one from the Open Quantum Materials Database"}, "values": {"unscreened_plasma_energy_of_free_electrons_eV": null, "polarisation_of_plasmon_and_onset": "none, as they are those of the mean ε", "lowest_plasmon_eV": null, "interband_onset_eV": null, "reflectance_percent": {"450 nm": 46, "550 nm": 49, "633 nm": 48, "650 nm": 48}, "permittivity_at_633_nm": {"ε1": 8.7, "ε2": 19}, "dip_in_reflectance": {"wavelength_nm": 450, "reflectance_percent": 46}, "interband_ε2": {"0.5 eV": 27, "0.75 eV": 23, "1 eV": 32, "1.25 eV": 29, "1.5 eV": 22, "2 eV": 18, "3 eV": 19, "5 eV": 9.6}, "colour_CIELAB": {"L*": 75, "a*": -2, "b*": 2, "C*": 3}, "sunlight_absorbed_by_an_opaque_piece_percent": 49, "daylight_through_a_10_nm_film_percent": 23, "width_of_hyperbolic_range_eV": 0.0, "absorption_of_a_small_sphere_in_water_um2_per_um3": {"400 to 700 nm": 11, "700 to 1350 nm": 4.4}, "mean_interband_ε2_from_800_to_2500_nm": 27}, "ground_state": {"method": "r²SCAN", "program": "dft", "energy_above_hull_meV_per_atom": 9, "magnetic_order": "none"}, "notes_on_the_results": {"notes": ["In this method it is a semimetal, whose few free carriers depend on how the Fermi level is smeared. Their plasma energy comes out about 1.5 eV (1.1 across c and 2.0 along c), which is too rough to count as a value, and the plasmon gets none either.", "Up to 8 eV, the mean ε₂ of the transitions between bands has a local peak of 33 at 1.1 eV. It is already over 1 at 0.3 eV, the lowest energy that is looked at, so no onset is given.", "The absorption of a small sphere of it in water has no strong, clear peak between 0.5 and 5 eV, but rises to 52 μm² per μm³ by 5 eV. The sphere's plasmon needs ε₁ near −3.5 and a small ε₂.", "From 3.17 eV to 4.52 eV, ε₁ is negative for one polarisation and positive for another, and that is the widest of several such stretches. But to count as hyperbolic it has to be larger in size than ε₂ in both, and no such range is 0.05 eV wide. Within that stretch it comes nearest at 3.64 eV, where ε is −2.4 + 14i across c and 3.5 + 12i along c.", "The remaining notes are on the crystal's structure and ground state.", "The crystal lies 9 meV per atom above another structure of this formula, a measured one (COD 1510292) in space group P-6m2."]}, "run_times": {"this_property": ["r²SCAN single point with independent-particle optics (9 atoms, 539 k-points, 114 bands, k·p interpolation between the k-points): 1.7 min on 4 vCPUs (Intel Xeon)."]}}